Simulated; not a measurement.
{"formula": "RbAgCdTe2", "space_group": "I-4m2", "property": "electric field gradients and quadrupole couplings", "method": {"name": "r²SCAN+rVV10", "program": "dft", "known_error": "In our tests on 74 crystals, 83 quadrupole couplings of various elements lay typically 10% from the measured ones, and within 25% four times in five, though small ones can be far off."}, "notes": ["The gradients are for atoms at rest. Vzz is the tensor's principal value of largest size. A coupling is the size of eQVzz/h, for the isotope's tabulated quadrupole moment Q (Stone, IAEA, INDC(NDS)-0833, 2021).", "Spin–orbit coupling is left out, which can move the gradients at and beside Te. In our tests it moved some heavy elements' by next to nothing, and Bi's in Bi₂Se₃ by over half.", "The remaining notes are on the crystal's structure and ground state.", "r²SCAN+rVV10 puts Cu's and Ag's filled d levels too high, so such a compound's gap is typically 0.6 to 1.1 eV too narrow, and can close.", "With spin–orbit coupling a gap in r²SCAN+rVV10 is usually too narrow, so it needn't be nearer the real one than the gap without."], "structure": {"cell": {"a": 4.521, "c": 15.458}, "sites": [["Rb", "2a", 0, 0, 0], ["Ag", "2c", 0, 0.5, 0.25], ["Cd", "2d", 0, 0.5, 0.75], ["Te", "4e", 0, 0, 0.3667]], "relaxed_in": "r²SCAN+rVV10", "starting_structure": "a guess, made by putting other elements into another crystal's structure, and relaxing or resizing it with learned potentials"}, "values": {"sites": {"Rb": {"Vzz_1e21_V_per_m2": -0.2, "asymmetry": 0.0, "Vzz_axis": "along c", "isotope": "87Rb", "quadrupole_coupling_size_MHz": 0.657, "highest_NQR_line_MHz": 0.328}, "Ag": {"Vzz_1e21_V_per_m2": -2.48, "asymmetry": 0.0}, "Cd": {"Vzz_1e21_V_per_m2": -0.98, "asymmetry": 0.0}, "Te": {"Vzz_1e21_V_per_m2": -11.3, "asymmetry": 0.46}}}, "ground_state": {"method": "r²SCAN+rVV10", "program": "dft", "energy_above_hull_meV_per_atom": 0, "magnetic_order": "none"}, "run_times": {"this_property": ["r²SCAN+rVV10 single point with electric field gradients (5 atoms, 243 k-points): 20 s on 4 vCPUs (Intel Xeon)."]}}